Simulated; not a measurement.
{"property": "core-level binding energies and their shifts (XPS)", "surface": "hydroxylated monoclinic HfO₂(-111), with 2.3 terminal OH and 2.3 bridging OH per nm²", "species": "What this step leaves on the surface.", "step": "Oxidant's insertion, on hydroxylated monoclinic HfO₂(-111), with 2.3 terminal OH and 2.3 bridging OH per nm²: first HfCp(NMe₂)₃ binds at O–H and loses NMe₂ as HNMe₂; and in this step O₃ enters a C–H bond of the grafted group's NMe₂", "equation": "O–Hf(C₅H₅)(NMe₂)₂* + O₃ → O–Hf(C₅H₅)(NMe₂)(NMeCH₂–OOOH)*", "notation": "A star marks what is bound to the surface. The atoms before a grafted atom count the surface's hydrogens that its ligands have taken, and it may be bonded to more. Cp is cyclopentadienyl and NMe₂ is dimethylamido.", "molecules": ["HfCp(NMe₂)₃, (cyclopentadienyl)tris(dimethylamido)hafnium", "O₃, ozone"], "structure_from": "r²SCAN+rVV10 in our DFT code relaxed it, after a search with a learned potential. In that functional the step's energy is -2.58 eV, where a negative one is downhill. That doesn't show that the step occurs, and the product may have lower forms.", "series": ["Core levels after a step on several surfaces: first HfCp(NMe₂)₃ binds at X–H and loses NMe₂ as HNMe₂; and in this step O₃ enters a C–H bond of the grafted group's NMe₂, changing the surface", "Core levels after a step on hydroxylated monoclinic HfO₂(-111), with 2.3 terminal OH and 2.3 bridging OH per nm²: first a precursor of Hf binds at O–H and loses NMe₂ as HNMe₂; and in this step O₃ enters a C–H bond of the grafted group's NMe₂, changing the rest of the precursor"], "slab": "The slab was cut from the bulk crystal, with 3 trilayers, of which the lowest is held. Water was split on it, at places that were sought with the learned potential PET-MAD and ranked in r²SCAN+rVV10. Its back has the same ending, which is held too. Here its cell has 81 O, 37 Hf, 28 H, 9 C and 2 N in all, on 1.31 nm², which makes 0.76 of the added species per nm². A terminal OH can lean over to bridge two Hf at almost no change of energy, so an adsorbate can move it. On the like face of ZrO₂ every OH is bridging.", "definition": "A binding energy is the energy that takes one electron out of that atom's core shell, with the other electrons relaxed and the nuclei held, as in the main line of an X-ray photoelectron spectrum (XPS). It counts from the clean face's vacuum level, with the substrate's own lines held where they are on the clean face, as spectra are aligned in practice. A measured spectrum counts from the sample's Fermi level, and so lies several eV lower, so it's the distances between the lines here, the substrate's included, that compare with one. A shift is this line less the other, so that a positive one is a higher binding energy. Its initial-state part is the change in the depth of the shell's Kohn–Sham level without a hole, and its final-state part is the rest, which is negative where the hole is better screened. Satellites, multiplets and vibrations are left out.", "method": "Plane-wave PAW DFT in VASP 6.6.1, in r²SCAN, HSE06 and PBEsol, all on that one structure, with a cutoff of 450 eV, real-space projectors, Gaussian smearing of 0.05 eV, the Γ point, and the Coulomb kernel cut off across the vacuum. The PAW files are O, Hf_sv_GW, H, C and N_GW. Each energy is the difference of two self-consistent total energies, with and without the hole (ΔSCF). The hole is spherical and has no spin, and the rest of the core is frozen. The runs have no spin. The electron leaves the slab. Our own classical correction turns the thin slab, with a hole in every cell, into a thick solid with one hole. It treats the hole as a charge in a layered dielectric (after Komsa and Pasquarello, Phys. Rev. Lett. 110, 095505, 2013), whose permittivity is the slab's own answer to a field in r²SCAN. With a hole the bands' fillings are held, with few or no empty bands, so VASP's warnings of too few bands and of their order are expected. The energy is minimised until a step gains under 3 meV, or for at most 16 steps (twice, if those still gain over 30), in PBEsol from the ground state's orbitals, and then in each other functional from the last one's. That aims at the state which grows out of the ground state, though where the hole pulls an empty level down, electrons can drift into it. Charges are Bader's, from critic2, and count the hole's own. They're only a rough guide to a shift, since a hole makes its atom's basin swell, and the border between two atoms of one element moves easily. So a species' gain of Bader electrons overstates what the hole draws from the slab, most of all where its atom is bonded to the surface. A bond here is a distance within about 0.4 Å of the sum of two covalent radii.", "scale": "The calculation gives only differences, so each functional is made to match one measured line of each element, which no shift depends on: Hf 4f7/2 at 14.2 eV from the Fermi level in hafnium (as given by the X-Ray Data Booklet), with HSE06 made to match r²SCAN on HfCl4 gas instead; O 1s at 539.9 eV in H2O gas (as given by Ozaki et al., 2016); N 1s at 405.52 eV in NH3 gas (as given by Jana and Herbert, 2023); C 1s at 290.84 eV in CH4 gas (as given by Wang and Chong, 2025). ", "known_errors": "Our lab check was on OH, water and small molecules on oxides, half of them on TiO₂. r²SCAN missed 14 measured shifts between two lines of one element in one sample by 0.30 eV on average, or 11% of their mean size (HSE06 by 0.31 eV and PBEsol by 0.29 eV), and by 1.1 at most, and had the right sign in 14 of the 14 of 0.2 eV or more. It missed 4 distances between lines of unlike elements by 0.34 eV on average, or 0.16% (HSE06 by 0.26 eV and PBEsol by 0.53 eV), and by 0.5 at most. That met our own marks. It had no case like this one, with such a species on this sort of substrate, so these values' errors may be larger. A transition metal's own line in a compound is less sure: r²SCAN missed 6 measured shifts of Ti, Cr, Fe and Co between gases by 0.45 eV on average, or 18% (HSE06 by 0.30 eV). The scale of Hf is set in a metallic crystal, and carries over to other materials less well. On such scales r²SCAN's binding energies of gases were off from measurements by -0.1 to +0.1 eV for Sn, -1.2 to -0.3 eV for Ti, -1.1 to -0.3 eV for Cr, +0.3 to +0.4 eV for Fe and +0.2 to +0.9 eV for Co (at most 0.3%), and no other element was tested. A distance between such a line and another element's has that error too, and shifts between like compounds should be surer. On the molecules by which we chose the PAW files, r²SCAN's shifts differed on average from those of all-electron PySCF, whose whole core relaxes, by 0.04 eV for Hf (2%; 3 molecules; 0.25 eV in the final-state part alone), 0.03 eV for O (2%; 8 molecules; 0.05 eV in the final-state part alone), 0.04 eV for N (1%; 8 molecules; 0.02 eV in the final-state part alone) and 0.05 eV for C (1%; 10 molecules; 0.03 eV in the final-state part alone). In tests on a few insulators and semiconductors, a line moved by 0.03 eV on average and 0.16 at most with the holes twice as far apart, at the same coverage (21 holes, in PBEsol); by 0.03 eV on average and 0.10 at most with a thicker slab (9 holes, in PBEsol); by 0.01 eV on average and 0.08 at most with a finer k-mesh (15 holes, in PBEsol); by 0.03 eV on average and 0.13 at most with a cutoff of 600 eV and exact projectors (9 holes, in r²SCAN). Between our thin slabs of one compound, the distance of the substrate's own lines from each other varies by up to about 0.4 eV (0.7 in SrTiO₃). No shift of a surface species from a free molecule was checked against measurements, and such a one also has the error of the face's vacuum level. The lines are for this coverage, and include the field of the species in the other cells. In three PBEsol tests outside metals, a quarter of the coverage moved a line by 0.14 to 0.37 eV, or 14 to 27% of the species' change to the vacuum level. A line also depends on its structure: bonds 0.02 Å shorter moved one molecule's Hf 4f by 0.22 eV.", "substrate": {"about": "Its own lines are of a hole on one atom near the clean slab's middle, which is only 5 Å under its outermost atoms, moved by their initial-state shifts to the mean of that element's atoms there.", "binding_energy_eV": {"Hf 4f7/2": {"r²SCAN": 21.33, "HSE06": 21.31, "PBEsol": 20.97}, "O 1s": {"r²SCAN": 535.2, "HSE06": 535.2, "PBEsol": 535.35}}, "standard_deviation_of_those_atoms'_levels_in_r²SCAN_eV": {"Hf": 0.05, "O": 0.21}, "electronic_permittivity_in_the_slab's_middle_in_r²SCAN": 4.5, "change_of_the_vacuum_level_from_the_clean_face's_in_r²SCAN_eV": -0.49}, "lines": [{"line": "Hf 4f7/2", "atom": "Hf1", "which_is": "Hf in C9H17HfN2O3, bonded to 2 N and 5 C, and to 2 O of the surface", "atoms_like_it_with_itself": 1, "bond_lengths_ang": {"N": [2.2, 2.28], "C": [2.56, 2.57, 2.58, 2.6, 2.6], "surface O": [1.95, 2.19]}, "height_over_the_clean_face's_outermost_heavy_atom_ang": 1.0, "binding_energy_eV": {"r²SCAN": 21.21, "HSE06": 21.16, "PBEsol": 20.89}, "shifts": [{"from": "the substrate's own line", "eV": {"r²SCAN": -0.12, "HSE06": -0.14, "PBEsol": -0.08}, "initial-state_part_in_r²SCAN_eV": 0.07, "final-state_part_in_r²SCAN_eV": -0.19}, {"from": "free HfCp(NMe2)3's Hf bonded to 3 N and 5 C", "eV": {"r²SCAN": 0.76, "HSE06": 0.78, "PBEsol": 0.72}, "initial-state_part_in_r²SCAN_eV": 1.71, "final-state_part_in_r²SCAN_eV": -0.95}], "in_r²SCAN": {"bader_charge_without_and_with_the_hole_e": [2.37, 2.34], "species'_gain_of_bader_electrons_with_the_hole": 0.36, "correction_for_the_hole's_images_already_included_eV": 2.75}}, {"line": "O 1s", "atom": "O2", "which_is": "O in C9H17HfN2O3, bonded to H and O, and to Hf of the surface", "atoms_like_it_with_itself": 1, "bond_lengths_ang": {"H": [1.02], "O": [1.45], "surface Hf": [2.44]}, "hydrogen_bonds": ["donated to O, 1.52 Å from the H"], "height_over_the_clean_face's_outermost_heavy_atom_ang": 0.4, "doubt": "Its energy was slow to settle, probably as electrons drifted into a level that the hole pulls down. So every functional's value may include some or all of that transfer, and a measured line may be split, or lie higher. ", "binding_energy_eV": {"r²SCAN": 538.12, "HSE06": 538.31, "PBEsol": 538.04}, "shifts": [{"from": "the substrate's own line", "eV": {"r²SCAN": 2.91, "HSE06": 3.12, "PBEsol": 2.69}, "initial-state_part_in_r²SCAN_eV": 2.28, "final-state_part_in_r²SCAN_eV": 0.63}, {"from": "free O3's O bonded to O", "eV": {"r²SCAN": -3.63, "HSE06": -3.44, "PBEsol": -3.74}, "initial-state_part_in_r²SCAN_eV": -1.26, "final-state_part_in_r²SCAN_eV": -2.37}], "in_r²SCAN": {"bader_charge_without_and_with_the_hole_e": [-0.71, -0.46], "species'_gain_of_bader_electrons_with_the_hole": 0.2, "correction_for_the_hole's_images_already_included_eV": 2.66}}, {"line": "N 1s", "atom": "N3", "which_is": "N in C9H17HfN2O3, bonded to 2 C and Hf, and to Hf of the surface", "atoms_like_it_with_itself": 2, "bond_lengths_ang": {"C": [1.47, 1.47], "Hf": [2.2], "surface Hf": [2.38]}, "height_over_the_clean_face's_outermost_heavy_atom_ang": 0.6, "binding_energy_eV": {"r²SCAN": 403.18, "HSE06": 403.27, "PBEsol": 403.33}, "shifts": [{"from": "free HfCp(NMe2)3's N bonded to 2 C and Hf (the mean of 3 such atoms, at 402.88 eV in r²SCAN, which lie from 402.71 to 402.98)", "eV": {"r²SCAN": 0.31, "HSE06": 0.4, "PBEsol": 0.25}, "initial-state_part_in_r²SCAN_eV": 1.38, "final-state_part_in_r²SCAN_eV": -1.07}], "in_r²SCAN": {"bader_charge_without_and_with_the_hole_e": [-1.3, -1.2], "species'_gain_of_bader_electrons_with_the_hole": 0.22, "range_of_the_like_atoms'_initial-state_shifts_from_this_one_eV": [0.0, 0.18], "correction_for_the_hole's_images_already_included_eV": 2.68}}, {"line": "C 1s", "atom": "C4", "which_is": "C in C9H17HfN2O3, bonded to 3 H and N", "atoms_like_it_with_itself": 3, "bond_lengths_ang": {"H": [1.09, 1.09, 1.09], "N": [1.47]}, "height_over_the_clean_face's_outermost_heavy_atom_ang": 1.2, "binding_energy_eV": {"r²SCAN": 290.25, "HSE06": 290.29, "PBEsol": 290.19}, "shifts": [{"from": "free HfCp(NMe2)3's C bonded to 3 H and N", "eV": {"r²SCAN": -0.5, "HSE06": -0.47, "PBEsol": -0.54}, "initial-state_part_in_r²SCAN_eV": 0.6, "final-state_part_in_r²SCAN_eV": -1.1}], "in_r²SCAN": {"bader_charge_without_and_with_the_hole_e": [0.34, -0.77], "species'_gain_of_bader_electrons_with_the_hole": 0.15, "range_of_the_like_atoms'_initial-state_shifts_from_this_one_eV": [-0.02, 0.31], "correction_for_the_hole's_images_already_included_eV": 2.72}}, {"line": "O 1s", "atom": "O5", "which_is": "O in C9H17HfN2O3, bonded to O and C", "atoms_like_it_with_itself": 1, "bond_lengths_ang": {"O": [1.4], "C": [1.46]}, "height_over_the_clean_face's_outermost_heavy_atom_ang": 1.6, "doubt": "Its energy was slow to settle, probably as electrons drifted into a level that the hole pulls down. So every functional's value may include some or all of that transfer, and a measured line may be split, or lie higher. ", "binding_energy_eV": {"r²SCAN": 538.69, "HSE06": 538.84, "PBEsol": 538.72}, "shifts": [{"from": "the substrate's own line", "eV": {"r²SCAN": 3.49, "HSE06": 3.64, "PBEsol": 3.37}, "initial-state_part_in_r²SCAN_eV": 2.65, "final-state_part_in_r²SCAN_eV": 0.84}, {"from": "free O3's O bonded to O", "eV": {"r²SCAN": -3.06, "HSE06": -2.92, "PBEsol": -3.06}, "initial-state_part_in_r²SCAN_eV": -0.88, "final-state_part_in_r²SCAN_eV": -2.18}], "in_r²SCAN": {"bader_charge_without_and_with_the_hole_e": [-0.52, -0.29], "species'_gain_of_bader_electrons_with_the_hole": 0.19, "correction_for_the_hole's_images_already_included_eV": 2.72}}, {"line": "O 1s", "atom": "O6", "which_is": "O in C9H17HfN2O3, bonded to 2 O", "atoms_like_it_with_itself": 1, "bond_lengths_ang": {"O": [1.4, 1.45]}, "height_over_the_clean_face's_outermost_heavy_atom_ang": 1.7, "doubt": "Its energy was slow to settle, probably as electrons drifted into a level that the hole pulls down. So every functional's value may include some or all of that transfer, and a measured line may be split, or lie higher. ", "binding_energy_eV": {"r²SCAN": 539.9, "HSE06": 540.19, "PBEsol": 539.88}, "shifts": [{"from": "the substrate's own line", "eV": {"r²SCAN": 4.7, "HSE06": 5.0, "PBEsol": 4.54}, "initial-state_part_in_r²SCAN_eV": 4.02, "final-state_part_in_r²SCAN_eV": 0.68}, {"from": "free O3's O bonded to 2 O", "eV": {"r²SCAN": -7.4, "HSE06": -7.33, "PBEsol": -7.37}, "initial-state_part_in_r²SCAN_eV": -4.53, "final-state_part_in_r²SCAN_eV": -2.87}], "in_r²SCAN": {"bader_charge_without_and_with_the_hole_e": [-0.05, 0.03], "species'_gain_of_bader_electrons_with_the_hole": 0.26, "correction_for_the_hole's_images_already_included_eV": 2.67}}, {"line": "C 1s", "atom": "C7", "which_is": "C in C9H17HfN2O3, bonded to 2 H, N and O", "atoms_like_it_with_itself": 1, "bond_lengths_ang": {"H": [1.09, 1.1], "N": [1.46], "O": [1.46]}, "height_over_the_clean_face's_outermost_heavy_atom_ang": 1.6, "binding_energy_eV": {"r²SCAN": 292.07, "HSE06": 292.2, "PBEsol": 291.95}, "shifts": [{"from": "free HfCp(NMe2)3's C bonded to 3 H and N", "eV": {"r²SCAN": 1.31, "HSE06": 1.44, "PBEsol": 1.22}, "initial-state_part_in_r²SCAN_eV": 2.53, "final-state_part_in_r²SCAN_eV": -1.22}], "in_r²SCAN": {"bader_charge_without_and_with_the_hole_e": [0.79, -0.3], "species'_gain_of_bader_electrons_with_the_hole": 0.17, "correction_for_the_hole's_images_already_included_eV": 2.75}}, {"line": "C 1s", "atom": "C8", "which_is": "C in C9H17HfN2O3, bonded to H, 2 C and Hf", "atoms_like_it_with_itself": 5, "bond_lengths_ang": {"H": [1.07], "C": [1.41, 1.41], "Hf": [2.6]}, "height_over_the_clean_face's_outermost_heavy_atom_ang": 3.1, "binding_energy_eV": {"r²SCAN": 289.68, "HSE06": 289.78, "PBEsol": 289.72}, "shifts": [{"from": "free HfCp(NMe2)3's C bonded to H, 2 C and Hf", "eV": {"r²SCAN": -0.25, "HSE06": -0.25, "PBEsol": -0.26}, "initial-state_part_in_r²SCAN_eV": 0.6, "final-state_part_in_r²SCAN_eV": -0.85}], "in_r²SCAN": {"bader_charge_without_and_with_the_hole_e": [-0.2, -1.28], "species'_gain_of_bader_electrons_with_the_hole": 0.19, "range_of_the_like_atoms'_initial-state_shifts_from_this_one_eV": [-0.06, 0.09], "correction_for_the_hole's_images_already_included_eV": 2.95}}, {"line": "Hf 4f7/2", "atom": "Hf9", "which_is": "surface Hf bonded to 6 O, and to N of the species", "atoms_like_it_with_itself": 2, "bond_lengths_ang": {"O": [2.09, 2.11, 2.11, 2.11, 2.21, 2.25], "species N": [2.38]}, "height_over_the_clean_face's_outermost_heavy_atom_ang": -1.8, "binding_energy_eV": {"r²SCAN": 21.34, "HSE06": 21.33, "PBEsol": 20.98}, "shifts": [{"from": "the substrate's own line", "eV": {"r²SCAN": 0.02, "HSE06": 0.03, "PBEsol": 0.0}, "initial-state_part_in_r²SCAN_eV": 0.05, "final-state_part_in_r²SCAN_eV": -0.03}], "in_r²SCAN": {"bader_charge_without_and_with_the_hole_e": [2.64, 2.76], "range_of_the_like_atoms'_initial-state_shifts_from_this_one_eV": [0.0, 0.07], "correction_for_the_hole's_images_already_included_eV": 2.46}}, {"line": "O 1s", "atom": "O10", "which_is": "surface O bonded to 3 Hf, and to Hf of the species", "atoms_like_it_with_itself": 1, "bond_lengths_ang": {"Hf": [2.21, 2.22, 2.31], "species Hf": [2.19]}, "height_over_the_clean_face's_outermost_heavy_atom_ang": -1.1, "binding_energy_eV": {"r²SCAN": 535.15, "HSE06": 535.16, "PBEsol": 535.29}, "shifts": [{"from": "the substrate's own line", "eV": {"r²SCAN": -0.05, "HSE06": -0.04, "PBEsol": -0.06}, "initial-state_part_in_r²SCAN_eV": -0.02, "final-state_part_in_r²SCAN_eV": -0.03}], "in_r²SCAN": {"bader_charge_without_and_with_the_hole_e": [-1.36, -0.83], "correction_for_the_hole's_images_already_included_eV": 2.54}}, {"line": "Hf 4f7/2", "atom": "Hf11", "which_is": "surface Hf bonded to 6 O, and to O of the species", "atoms_like_it_with_itself": 1, "bond_lengths_ang": {"O": [2.02, 2.06, 2.1, 2.13, 2.17, 2.28], "species O": [2.44]}, "height_over_the_clean_face's_outermost_heavy_atom_ang": -1.9, "binding_energy_eV": {"r²SCAN": 21.41, "HSE06": 21.41, "PBEsol": 21.05}, "shifts": [{"from": "the substrate's own line", "eV": {"r²SCAN": 0.08, "HSE06": 0.1, "PBEsol": 0.08}, "initial-state_part_in_r²SCAN_eV": 0.04, "final-state_part_in_r²SCAN_eV": 0.04}], "in_r²SCAN": {"bader_charge_without_and_with_the_hole_e": [2.65, 2.8], "correction_for_the_hole's_images_already_included_eV": 2.43}}, {"line": "O 1s", "atom": "O12", "which_is": "surface O bonded to Hf, and to Hf of the species", "atoms_like_it_with_itself": 1, "bond_lengths_ang": {"Hf": [2.04], "species Hf": [1.95]}, "hydrogen_bonds": ["accepted from O, 1.72 Å from the H"], "height_over_the_clean_face's_outermost_heavy_atom_ang": 0.0, "binding_energy_eV": {"r²SCAN": 534.72, "HSE06": 534.7, "PBEsol": 534.89}, "shifts": [{"from": "the substrate's own line", "eV": {"r²SCAN": -0.48, "HSE06": -0.5, "PBEsol": -0.46}, "initial-state_part_in_r²SCAN_eV": -0.47, "final-state_part_in_r²SCAN_eV": -0.01}], "in_r²SCAN": {"bader_charge_without_and_with_the_hole_e": [-1.25, -0.76], "correction_for_the_hole's_images_already_included_eV": 2.62}}], "agreement_of_the_functionals": {"shifts_whose_sign_they_agree_on": 12, "shifts_whose_sign_they_disagree_on": 0, "other_shifts_within_0.1_eV_of_zero_in_one_or_more": 4, "their_mean_span": "0.15 eV, or 8% of the shifts' mean size"}, "clean_face's_top_atoms'_binding_energies_in_r²SCAN_eV": ["O bonded to H and Hf, 0.0 Å deep: 535.96", "Hf bonded to 7 O, 1.9 Å deep: 21.28", "Hf bonded to 7 O, 2.2 Å deep: 21.59", "O bonded to H and 2 Hf, 0.6 Å deep: 536.22", "O bonded to 3 Hf, 1.3 Å deep: 534.75", "O bonded to 3 Hf, 1.2 Å deep: 535.15", "Hf bonded to 6 O, 1.9 Å deep: 21.52", "O bonded to 4 Hf, 2.8 Å deep: 535.51", "O bonded to 3 Hf, 2.0 Å deep: 534.75", "O bonded to 3 Hf, 1.7 Å deep: 535.11", "O bonded to 3 Hf, 3.2 Å deep: 535.19"], "structure": {"about": "In Å, with z along the outward normal. The atoms with lines are numbered, and the rest of the species and the slab's nearest atoms follow.", "cell_ang": [[11.87, 0.0, 0.0], [-4.945, 11.033, 0.0], [0.0, 0.0, 25.0]], "atoms": ["Hf1 0.00 0.00 0.00", "O2 2.64 5.54 -0.57", "N3 1.24 -1.78 -0.37", "C4 1.14 -3.12 0.23", "O5 1.10 4.31 0.67", "O6 2.16 5.23 0.76", "C7 1.57 2.93 0.64", "C8 -0.39 -1.39 2.16", "Hf9 1.04 -1.85 -2.74", "O10 0.61 0.22 -2.10", "Hf11 1.70 5.59 -2.83", "O12 -1.66 -0.10 -1.01", "C -1.66 0.48 1.88", "C -1.65 -0.92 1.74", "C 0.39 -0.28 2.56", "C -0.40 0.87 2.40", "H -2.48 1.14 1.63", "H -2.45 -1.52 1.34", "H -0.10 -2.42 2.20", "H 1.39 -0.31 2.96", "H -0.11 1.88 2.66", "C 2.44 -1.11 0.14", "H 2.44 -0.03 -0.09", "H 2.55 -1.25 1.22", "H 3.35 -1.47 -0.34", "H 1.50 -3.11 1.27", "H 0.11 -3.48 0.21", "H 1.79 -3.82 -0.29", "N 0.65 2.17 -0.20", "C -0.71 2.77 0.00", "H 1.57 2.59 1.68", "H 2.59 2.92 0.26", "H 3.45 4.91 -0.63", "H -0.79 3.73 -0.49", "H -0.93 2.94 1.06", "H -1.49 2.13 -0.40", "O 4.55 3.91 -0.92", "H -2.52 -1.57 -1.24", "O 1.76 5.33 -4.83", "Hf -1.51 0.57 -2.93", "O 0.45 4.07 -2.24", "O 1.10 -2.06 -4.82", "H 3.85 2.10 -1.19", "O 3.74 6.11 -2.82", "O 2.15 -3.64 -2.89", "O 3.07 -1.26 -2.71", "O -0.24 -3.44 -2.17", "O 1.27 7.62 -2.34", "O 2.82 3.73 -2.86", "H -1.83 5.78 -1.26", "H 5.38 3.95 -0.43", "Hf 1.50 2.22 -2.49", "O 3.30 1.39 -1.57", "O -0.99 -1.35 -3.58", "O -0.39 6.01 -3.64", "O -0.98 7.27 -1.00", "O -2.37 5.03 -1.62", "O -2.57 2.43 -2.70", "O -0.25 2.14 -3.73", "O -3.48 0.06 -2.98"]}, "run_times": ["the ground state of a slab in VASP, in PBEsol and then r²SCAN and then HSE06, with its answer to a field (157 atoms): 6,560 s on 16 vCPUs (AMD EPYC).", "a core hole of a slab in VASP, in PBEsol and then r²SCAN and then HSE06, 12 runs (157 atoms): 2,126 to 4,016 s each on 16 vCPUs (AMD EPYC, Intel Xeon)."]}